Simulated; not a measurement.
{"formula": "LiAgOsBr6", "space_group": "P-31c", "property": "band gap", "method": {"name": "HSE06, without phonons or spin–orbit coupling", "program": "dft", "known_error": "In our one test on a magnet of a 4d or 5d metal HSE06's gap was about 2 eV wider than the measured one, and in 44 magnetic insulators of 3d metals it missed by 0.7 eV on average."}, "notes": ["HSE06 with spin–orbit coupling isn't set up here for magnets.", "Spin–orbit coupling, which is left out, may change this gap.", "The remaining notes are on the crystal's structure and ground state.", "The ground state's two gaps alone don't show whether spin–orbit coupling has inverted the bands.", "The magnetic orders were compared without spin–orbit coupling, which is strong on Os, and can change which is lowest.", "r²SCAN+rVV10 can choose the wrong magnetic order, or give one to a crystal that really has none."], "caution": "The crystal's structure or ground state is in some doubt; see the notes after the results.", "values": {"band_gap_eV": 1.14, "gap_type": "indirect", "valence_top_at": "Γ", "conduction_bottom_at": "M", "least_direct_gap_eV": 1.2, "least_direct_gap_at": "Γ", "band_gap_with_spin_orbit_eV": null}, "structure": {"cell": {"a": 6.593, "c": 12.081}, "sites": [["Li", "2c", "1/3", "2/3", 0.25], ["Ag", "2b", 0, 0, 0], ["Os", "2d", "2/3", "1/3", 0.25], ["Br", "12i", 0.0185, 0.3648, 0.6307]], "relaxed_in": "r²SCAN+rVV10", "starting_structure": "a calculated one from the Alexandria database"}, "ground_state": {"method": "r²SCAN+rVV10", "program": "dft", "energy_above_hull_meV_per_atom": 22, "band_gap_eV": 0.17, "band_gap_with_spin_orbit_eV": 0.1, "magnetic_order": "antiferromagnetic"}, "notes_on_the_results": {"notes": ["The remaining notes are on the crystal's structure and ground state.", "A distortion to a lower symmetry shifts atoms by up to 0.02 Å, which is averaged out in the structure that is given."]}, "run_times": {"this_property": ["HSE06 single point with band energies (18 atoms, 24 k-points, bands at 5 k-points, spin-polarised): 4.1 min on 16 vCPUs (Intel Xeon)."]}}